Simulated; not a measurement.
{"series": "Ag in place of Al at the grain boundaries of Al3Sc (L12)", "what_changes": "the boundary", "about": "These values are gathered from the members' own records, and the series may have further members that aren't given here. A pair of members is compared in the methods that have both. The methods disagree on it if two put it in opposite orders, each by more than any stated margin, and it's otherwise too close to tell if one is within that margin. Signs are counted likewise. A percentage is null where the mean size is within the margin. Agreement between methods doesn't show that they're right.", "quantities": [{"quantity": "segregation energy, in eV: the guest's lowest form at the boundary less its lowest in the bulk, so negative where it's bound", "methods_and_checks": ["r²SCAN relaxations, from a learned potential's search, with the other methods as single points on those structures, scaled to their own lattices. They're at 0 K, with one guest in a small periodic cell. A guest is kept to its named sort of site, in the bulk too, though it may prefer another. In our tests on 6 cases in conducting compounds, twice the area moved the lowest segregation energy by 0.03 eV on average (3% of the mean size, and at most 0.05 eV), and the change in the work of separation by 0.02 eV on average (2% of the mean size, and at most 0.03 eV). Harder searches on other potentials found a form over 0.05 eV lower, in the bulk or at the boundary, in 1 of 20 random cases, and on the faces in 1 of 20. The wider cells were of NiAl, RuAl and TiN, the searches were in those, ZrN and TaN, and neither had a silicide or an antisite. Too few measurements could be compared to pass or fail our segregation energies in conducting compounds. Against the only one, a loosely measured free energy in NiAl, r²SCAN bound the guest too strongly, by 438% of the measured size."], "members": [{"member": "Σ5 (210)[001] symmetric tilt boundary", "r²SCAN": -0.59, "PBEsol": -0.55, "RPBE": -0.49}, {"member": "Σ5 (310)[001] symmetric tilt boundary", "r²SCAN": -0.55, "PBEsol": -0.51, "RPBE": -0.43}], "agreement": {"margin": 0.05, "all methods": {"on_each_member's_sign": {"agree": 2, "disagree": 0}, "on_each_pair's_order": {"agree": 0, "disagree": 0, "too_close_to_tell": 1}}, "PBEsol against r²SCAN": {"on_each_member's_sign": {"agree": 2, "disagree": 0}, "on_each_pair's_order": {"agree": 0, "disagree": 0, "too_close_to_tell": 1}, "mean_difference": 0.04, "mean_absolute_difference_as_percent_of_the_mean_size": 7.0, "mean_absolute_difference_in_changes_between_members_as_percent_of_their_mean_size": null}, "RPBE against r²SCAN": {"on_each_member's_sign": {"agree": 2, "disagree": 0}, "on_each_pair's_order": {"agree": 0, "disagree": 0, "too_close_to_tell": 1}, "mean_difference": 0.11, "mean_absolute_difference_as_percent_of_the_mean_size": 19.3, "mean_absolute_difference_in_changes_between_members_as_percent_of_their_mean_size": null}}}, {"quantity": "change in the ideal work of separation, in eV for each guest, when the boundary is parted into two free faces, with the guest in its lowest form on or just under either face", "methods_and_checks": ["r²SCAN relaxations, from a learned potential's search, with the other methods as single points on those structures, scaled to their own lattices. They're at 0 K, with one guest in a small periodic cell. A guest is kept to its named sort of site, in the bulk too, though it may prefer another. In our tests on 6 cases in conducting compounds, twice the area moved the lowest segregation energy by 0.03 eV on average (3% of the mean size, and at most 0.05 eV), and the change in the work of separation by 0.02 eV on average (2% of the mean size, and at most 0.03 eV). Harder searches on other potentials found a form over 0.05 eV lower, in the bulk or at the boundary, in 1 of 20 random cases, and on the faces in 1 of 20. The wider cells were of NiAl, RuAl and TiN, the searches were in those, ZrN and TaN, and neither had a silicide or an antisite. Too few measurements could be compared to pass or fail our changes to cohesion in conducting compounds. r²SCAN had the right sign for 0 of 2 guests that mechanical tests find to strengthen NiAl's boundaries, or for 2 of 2 with the guest left where the cut finds it. No other compound was checked."], "members": [{"member": "Σ5 (210)[001] symmetric tilt boundary", "r²SCAN": 0.39, "PBEsol": 0.45, "RPBE": 0.23}, {"member": "Σ5 (310)[001] symmetric tilt boundary", "r²SCAN": 0.36, "PBEsol": 0.41, "RPBE": 0.17}], "agreement": {"margin": 0.05, "all methods": {"on_each_member's_sign": {"agree": 2, "disagree": 0}, "on_each_pair's_order": {"agree": 0, "disagree": 0, "too_close_to_tell": 1}}, "PBEsol against r²SCAN": {"on_each_member's_sign": {"agree": 2, "disagree": 0}, "on_each_pair's_order": {"agree": 0, "disagree": 0, "too_close_to_tell": 1}, "mean_difference": 0.055, "mean_absolute_difference_as_percent_of_the_mean_size": 14.7, "mean_absolute_difference_in_changes_between_members_as_percent_of_their_mean_size": null}, "RPBE against r²SCAN": {"on_each_member's_sign": {"agree": 2, "disagree": 0}, "on_each_pair's_order": {"agree": 0, "disagree": 0, "too_close_to_tell": 1}, "mean_difference": -0.175, "mean_absolute_difference_as_percent_of_the_mean_size": 46.7, "mean_absolute_difference_in_changes_between_members_as_percent_of_their_mean_size": null}}}]}